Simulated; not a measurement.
{"formula": "K2CrSnBr6", "space_group": "P2_1/c", "property": "magnetic ground state among collinear orders", "method": {"name": "r²SCAN+U+rVV10 (U = 1 eV on Cr)", "program": "dft", "known_error": "On oxides and halides with a U in our tests, it told rightly whether a magnet has a net moment or is an antiferromagnet in 158 of 184, missed measured ordered moments by 0.3 μB on average, and gave an order to 10 of 11 that really have none. Its competing phases and elements may have used any of our builds. Put on one zero, their energies agreed within 0.13 meV per atom in nine of ten, but about one magnetic run in fifty ended in another state."}, "notes": ["The moments are spins alone, and a site's is that within a sphere whose radius is about 0.4 of its atom's shortest bond.", "The values with spin–orbit coupling rest on a further run, with no atom moved and the spins started along c. All the others leave it out.", "In our tests on five chlorides and bromides, the gap in r²SCAN with a U was up to 1.5 eV too narrow."], "caution": "Some of these results are doubtful; see the notes after them.", "values": {"magnetic_order": "ferromagnetic", "kind_of_order_is_decided_in_this_method": false, "net_moment_μB_per_formula_unit": 4.0, "magnetisation_T": 0.15, "site_moments_μB": {"Cr": 3.57}, "with_spin_orbit": {"sizes_of_spin_moments_μB": {"Cr": 3.57}, "net_spin_moment_μB_per_formula_unit": 4.0}, "without_it_on_the_same_k_points": {"sizes_of_spin_moments_μB": {"Cr": 3.57}, "net_spin_moment_μB_per_formula_unit": 4.0}, "list_of_orders": [{"order": "spins opposed in all of the Cr–Cr pairs at 7.37 Å and half at 7.50 Å", "energy_meV_per_magnetic_atom": -0.1}, {"order": "parallel spins", "energy_meV_per_magnetic_atom": 0}, {"order": "spins opposed in none of the Cr–Cr pairs at 7.37 Å and all at 7.50 Å", "energy_meV_per_magnetic_atom": 0.3}, {"order": "spins opposed in all of the Cr–Cr pairs at 7.37 Å and all at 7.50 Å", "energy_meV_per_magnetic_atom": 0.8}]}, "structure": {"cell": {"a": 7.367, "b": 7.975, "c": 12.963, "beta": 125.85}, "sites": [["K", "4e", 0.2162, 0.0903, 0.7512], ["Cr", "2a", 0, 0, 0], ["Sn", "2d", 0.5, 0, 0.5], ["Br", "4e", 0.1211, 0.1995, 0.4461], ["Br", "4e", 0.2531, 0.6801, 0.4521], ["Br", "4e", 0.3408, 0.0234, 0.2311]], "relaxed_in": "r²SCAN+U+rVV10 (U = 1 eV on Cr)", "starting_structure": "a calculated one from the Alexandria database"}, "ground_state": {"method": "r²SCAN+U+rVV10", "program": "dft", "energy_above_hull_meV_per_atom": 29}, "notes_on_the_results": {"notes": ["By their coarse meshes of k-points, the list's energies can be several meV off.", "The magnetic order is undecided, since the lowest states are too close to rank with confidence. One of them has opposed spins and no net moment, and the values are for another. The spins lie 7.4 Å or more apart and hardly couple, so they would be paramagnetic at all but the lowest temperatures.", "No state is clearly lower than this one, of those found from six collinear starts. The list's distances and energies, per Cr, are from rougher runs with fewer k-points, on the structure relaxed from parallel spins. With the full k-points, and relaxed only where that promised a gain, the best other state lies 0.1 meV per Cr lower. That is so slight that parallel spins are shown by convention. The gap depends on the order: in r²SCAN+U+rVV10 and on the same k-points, another state, with opposed spins and no net moment, has a gap that is 0.22 eV wider. In the rougher runs, an opposed order at +1.8 meV per Cr has a gap in r²SCAN+U+rVV10 that is 0.50 eV wider than parallel spins'. The list leaves out further states, from +1.6 up.", "The electrons with a U may settle in several states, and this is the lowest that a search found in this cell."]}}